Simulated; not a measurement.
{"formula": "Sc6MnCu5", "space_group": "Immm", "property": "magnetic ground state among collinear orders", "method": {"name": "r²SCAN", "program": "dft", "known_error": "On metals of V to Ni other than oxides and halides in our tests, it told rightly whether a magnet has a net moment or is an antiferromagnet in 82 of 96, made strong magnets' net moments 14% too large on average, and gave moments to 13 of 22 that have no magnetic order. Its competing phases and elements may have used any of our builds. Put on one zero, their energies agreed within 0.13 meV per atom in nine of ten, but about one magnetic run in fifty ended in another state."}, "notes": ["The moments are spins alone, and a site's is that within a sphere whose radius is about 0.4 of its atom's shortest bond.", "A label such as Sc1 counts that element's sites, in the structure's order.", "Plain r²SCAN's moments in the antiferromagnetic metals that we tested were about right where the measured ones are large, but 1 to 2 μB too high where those are about 2 μB or less. Plain r²SCAN also gives moments, small or large, to many metals that have no magnetic order."], "caution": "Some of these results are doubtful; see the notes after them.", "values": {"magnetic_order": "antiferromagnetic", "kind_of_order_is_decided_in_this_method": true, "net_moment_μB_per_formula_unit": 0.0, "site_moments_μB": {"Sc1": [0.06, -0.06], "Mn": [3.99, -3.99]}, "list_of_orders": [{"order": "the ground state's order (spins opposed in none of the Mn–Mn pairs at 4.60 Å, none at 6.49 Å and all at 8.04 Å)", "energy_meV_per_magnetic_atom": -26}, {"order": "spins opposed in all of the Mn–Mn pairs at 4.60 Å, none at 6.49 Å and half at 8.04 Å", "energy_meV_per_magnetic_atom": -6.4}, {"order": "parallel spins", "energy_meV_per_magnetic_atom": 0}, {"order": "spins opposed in none of the Mn–Mn pairs at 4.60 Å, all at 6.49 Å and half at 8.04 Å", "energy_meV_per_magnetic_atom": 10.2}]}, "structure": {"cell": {"a": 4.596, "b": 6.515, "c": 13.94}, "sites": [["Sc", "4g", 0, 0.2608, 0], ["Sc", "8l", 0, 0.2468, 0.3285], ["Mn", "2b", 0, 0.5, 0.5], ["Cu", "2c", 0.5, 0.5, 0], ["Cu", "4i", 0, 0, 0.1527], ["Cu", "4j", 0.5, 0, 0.3367]], "relaxed_in": "r²SCAN", "starting_structure": "a calculated one from the Alexandria database"}, "ground_state": {"method": "r²SCAN", "program": "dft", "energy_above_hull_meV_per_atom": 37}, "notes_on_the_results": {"notes": ["By their coarse meshes of k-points, the list's energies can be several meV off.", "Spins are parallel out to 7.97 Å, and opposed in all of the Mn–Mn pairs at 8.03 Å and in none at 9.19 Å. The spins form alternating (001) layers, 7.0 Å apart.", "This is the lowest state found from five collinear starts. The list's distances and energies, per Mn, are from rougher runs with fewer k-points, on the structure relaxed from parallel spins. With the two compared states relaxed and with the full k-points, this state lies 32 meV per Mn below parallel spins. The list leaves out further states, from +43 up."]}}